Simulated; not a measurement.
{"material": "Zn0.67Mg0.33O with Si on 4.17% of the cation sites and compensating vacancies on 4.17% of the cation sites, stress-free", "series": ["Zn0.67Mg0.33O with n Si on cation sites and n cation vacancies, in a cell of 48 formula units, stress-free: the number n changes", "Zn0.67Mg0.33O with 2 X on cation sites and 2 cation vacancies, in a cell of 48 formula units, stress-free: the element X changes"], "method": "Plane-wave PAW DFT in our DFT code, with static nuclei, in a neutral periodic cell of 48 formula units, Zn28Mg16Si2O48. Structures were searched with the learned potential PET-MAD, which also proposed the steps, and relaxed on r²SCAN+rVV10's forces at the k-point (¼, ¼, ¼). Values in r²SCAN, PBEsol and LDA are each relaxed again in that functional, on its own lattice, and HSE06's are single points on the r²SCAN+rVV10 structures. Energies, gaps and charges are taken on four k-points that include Γ, after a search for lower electronic states, which also tries spin in the main method, and in the others if the gap is narrow. A gap is between the last filled and the first empty level there, a defect's included. The smooth cutoff is centred at 570 eV, or 510 eV in HSE06. The cell's size and c/a are free, and it keeps its hexagonal shape. The cations are in one fixed quasi-random arrangement. Coordinations are Hoppe's effective ones, with their weighted bond lengths. The dopants' and vacancies' sites aren't searched again in the reversed state, so it can differ in energy. Uniform reversal is a climbing elastic band on which the columns of atoms along c are held in step. The atoms are otherwise free. A barrier is its top over the starting state. That top wasn't tested for a second unstable direction, so a lower way may lie beside it. The polarisation is half the charge that a reversal moves along c, by Berry phases. Those phases, and the images' and the reversed state's energies, are at (¼, ¼, ¼). The steepest slope is the field along c at which the band's own path would run downhill throughout. Nothing is relaxed in a field, so it only estimates the intrinsic coercive field. Real films switch by nuclei and moving walls, at lower fields. The free path holds no atoms, and its barrier depends on the cell's size. It was searched with PET-MAD, on which its way between the saddles rests. The other methods have only the saddle that is highest in the main one.", "known_errors": ["The checks against measurements give mean differences, for r²SCAN+rVV10 unless another method is named. Our marks were set beforehand. A value's is in brackets, and changes between compositions or stresses have to be within 50% of their size, with 80% going the right way.", "The polarisation, against the remanent one of AlScN, AlBN, AlYN, AlGdN, GaScN and ZnMgO films: 7% off on 15 values (mark 10%); the changes are 37% off; 6 of 6 go the right way. This met our marks.", "The steepest slope of a uniform reversal's energy against its polarisation, in stress-free cells, against alloy films' coercive fields: 4.0 times as large on 9 values (mark 50%). This missed our marks. In clamped AlScN it's 6 times. Films switch by nuclei and moving walls.", "That slope's relative changes, against those of coercive fields: the changes are 39% off; 12 of 14 go the right way. This met our marks.", "Barriers have no measured values. Other dopants weren't checked, nor the effects of vacancies.", "VASP's r²SCAN+rVV10 differs by 1% on 6 barriers (of 228 meV per formula unit on average).", "In undoped crystals, on 24 barriers (of 409 meV per formula unit on average), the differences from the RPA are 3% for r²SCAN+rVV10, 4% for r²SCAN, 8% for PBEsol, 4% for LDA and 2% for HSE06.", "The free path is searched twice, the second time harder, and the lower sound one is kept. ", "Our DFT code warns that the Berry phases' mesh is coarse, but 2×2×4 k-points changed 7 polarisations by 0.2% at most.", "Another quasi-random arrangement of the dopants changed 12 uniform barriers by 4% on average, and 19 meV per formula unit at most."], "starting_state": {"r²SCAN+rVV10": {"a_A": 3.233, "c_A": 5.123, "c_over_a": 1.584, "mean_u": 0.3896, "least_and_most_buckling_of_a_column_A": [0.07, 0.78], "volume_per_cation_site_A3": 23.19, "by_element": {"Zn": {"coordination": 3.9, "bond_A": 1.967, "bader_charge_e": 1.28}, "Mg": {"coordination": 4.0, "bond_A": 1.961, "bader_charge_e": 1.74}, "Si": {"coordination": 3.9, "bond_A": 1.651, "bader_charge_e": 3.3}, "O": {"coordination": 3.6, "bond_A": 1.924, "bader_charge_e": -1.46}}}, "gap_eV": {"r²SCAN+rVV10": 1.75, "HSE06": 2.97}}, "uniform_reversal": {"by the layered hexagonal structure": {"motion": "Each buckled layer flattens, and buckles the other way.", "barrier_meV_per_formula_unit": {"r²SCAN+rVV10": 37.1, "r²SCAN": 46.3, "PBEsol": 43.2, "LDA": 36.4, "HSE06": 55.1}, "polarisation_uC_per_cm2": {"r²SCAN+rVV10": 80.3, "r²SCAN": 80.2, "PBEsol": 80.5, "LDA": 82.5}, "steepest_slope_as_a_field_there_and_back_MV_per_cm": {"r²SCAN+rVV10": [11.8, 10.3], "r²SCAN": [13.9, 12.4], "PBEsol": [12.7, 11.6], "LDA": [11.7, 10.6]}, "reversed_state's_energy_meV_per_formula_unit": {"r²SCAN+rVV10": -4.0, "r²SCAN": -4.3, "PBEsol": -4.5, "LDA": -4.3}, "r²SCAN+rVV10": {"anions'_mean_travel_against_the_cations_A": 1.148, "effective_charge_of_an_anion_over_that_travel_e": -2.02, "images": {"charge_switched_uC_per_cm2": [0.0, 5.5, 13.2, 24.3, 40.4, 57.9, 79.8, 104.8, 124.1, 138.3, 148.4, 155.6, 160.6], "energy_meV_per_formula_unit": [0.0, 4.7, 17.6, 32.6, 37.2, 34.0, 26.1, 27.6, 30.2, 23.5, 10.1, -0.3, -4.0], "largest_force_left_eV_per_A": 0.03}}, "top": {"r²SCAN+rVV10": {"a_A": 3.354, "c_A": 4.568, "c_over_a": 1.362, "mean_u": 0.4489, "least_and_most_buckling_of_a_column_A": [0.04, 0.32], "volume_per_cation_site_A3": 22.25, "by_element": {"Zn": {"coordination": 4.0, "bond_A": 1.989, "bader_charge_e": 1.29}, "Mg": {"coordination": 4.2, "bond_A": 1.987, "bader_charge_e": 1.74}, "Si": {"coordination": 4.2, "bond_A": 1.696, "bader_charge_e": 3.29}, "O": {"coordination": 3.7, "bond_A": 1.952, "bader_charge_e": -1.47}}}, "gap_eV": {"r²SCAN+rVV10": 1.92, "HSE06": 3.17}}}}, "lowest_free_path_found": {"search": "PET-MAD relaxed 10 paths, towards 1 reversed state. The one that was kept, by its r²SCAN+rVV10 top, began as the route by the layered hexagonal structure, taken by single columns. It has 14 high summits in PET-MAD, of which r²SCAN+rVV10 refined 1.", "barrier_meV_per_formula_unit": {"r²SCAN+rVV10": 22.2, "r²SCAN": 19.4, "PBEsol": 19.0, "LDA": 22.7, "HSE06": 15.8}, "PET-MAD": {"deepest_well_on_the_way_under_both_polar_states_meV_per_formula_unit": 4}, "r²SCAN+rVV10": {"barrier_eV_per_cell": 1.07, "barrier_over_the_lowest_uniform_one": 0.6, "columns_at_the_top": {"under a fifth of the way": 9, "on their way": 2, "over four fifths of the way": 13}}, "top": {"r²SCAN+rVV10": {"a_A": 3.256, "c_A": 5.113, "c_over_a": 1.57, "mean_u": 0.5181, "least_and_most_buckling_of_a_column_A": [-0.77, 0.77], "volume_per_cation_site_A3": 23.47, "by_element": {"Zn": {"coordination": 3.9, "bond_A": 1.965, "bader_charge_e": 1.28}, "Mg": {"coordination": 4.0, "bond_A": 1.961, "bader_charge_e": 1.74}, "Si": {"coordination": 4.0, "bond_A": 1.648, "bader_charge_e": 3.3}, "O": {"coordination": 3.5, "bond_A": 1.924, "bader_charge_e": -1.47}}}, "gap_eV": {"r²SCAN+rVV10": 1.84, "HSE06": 3.09}}}, "changes": {"from": "ZnO with Mg on 33.3% of the cation sites, stress-free", "the barrier to uniform reversal by the layered hexagonal structure, in meV per formula unit": {"r²SCAN+rVV10": -14.1, "r²SCAN": -13.5, "PBEsol": -16.1, "LDA": -20.0, "HSE06": -14.9, "methods_agree_on_the_sign": "yes"}, "the barrier on the lowest free path found, in meV per formula unit": {"r²SCAN+rVV10": -28.9, "r²SCAN": -40.4, "PBEsol": -40.3, "LDA": -33.6, "HSE06": -54.2, "methods_agree_on_the_sign": "yes", "note": "The two paths differ in kind, as only one has its rows in step at its top."}, "the polarisation that reverses by the layered hexagonal structure, in μC/cm²": {"r²SCAN+rVV10": -2.2, "r²SCAN": -2.0, "PBEsol": -2.1, "LDA": -2.4, "methods_agree_on_the_sign": "yes"}}, "r²SCAN+rVV10_structure_at_the_top_by_the_layered_hexagonal_structure": {"cell_A": [[10.063, 0.0, 0.0], [0.0, 11.62, 0.0], [0.0, 0.0, 9.135]], "fractional_positions": {"Zn": "0.9987 0.9997 0.9849; 0.1710 0.2523 0.9820; 0.0048 0.1665 0.2364; 0.9988 0.9936 0.4841; 0.1662 0.2544 0.4878; 0.0033 0.1685 0.7387; 0.1639 0.4203 0.7199; 0.1635 0.9163 0.2308; 0.9957 0.6533 0.7061; 0.1662 0.9127 0.7387; 0.3337 0.1715 0.2427; 0.5092 0.4181 0.2455; 0.5033 0.2516 0.4930; 0.3339 0.4959 0.9925; 0.5077 0.7494 0.9649; 0.5051 0.9144 0.2350; 0.5010 0.7471 0.5018; 0.4988 0.9174 0.7349; 0.8352 0.2561 0.9998; 0.6689 0.1688 0.2334; 0.6677 0.9984 0.4901; 0.8364 0.2435 0.4774; 0.6713 0.1733 0.7419; 0.6701 0.4986 0.9765; 0.8331 0.9104 0.2277; 0.6644 0.5148 0.4997; 0.8144 0.7496 0.5117; 0.8364 0.9178 0.7413", "Mg": "0.1632 0.4222 0.2483; 0.9935 0.4982 0.9720; 0.1554 0.7446 0.9752; 0.1660 0.7482 0.4870; 0.3331 0.0003 0.9900; 0.4993 0.2530 0.9801; 0.3330 0.9968 0.4794; 0.3328 0.1653 0.7298; 0.5010 0.4205 0.7287; 0.3360 0.6684 0.2215; 0.3318 0.5037 0.4780; 0.3319 0.6645 0.7467; 0.6684 0.0015 0.9805; 0.8435 0.4290 0.2854; 0.8327 0.7414 0.9547; 0.6661 0.6646 0.2153", "Si": "0.9942 0.6677 0.2491; 0.8344 0.4135 0.7084", "O": "0.9981 0.0002 0.2078; 0.1670 0.2549 0.2058; 0.0030 0.1618 0.4610; 0.1702 0.4156 0.4584; 0.0019 0.0021 0.7087; 0.1668 0.2518 0.7115; 0.9981 0.1680 0.9606; 0.1633 0.4196 0.9557; 0.9951 0.5270 0.2063; 0.1379 0.7319 0.2050; 0.9914 0.6793 0.4333; 0.1661 0.9121 0.4499; 0.9777 0.4860 0.7195; 0.1620 0.7433 0.7056; 0.9981 0.6593 0.9540; 0.1667 0.9123 0.9660; 0.3324 0.0014 0.2136; 0.5008 0.2521 0.2026; 0.3363 0.1666 0.4678; 0.5039 0.4199 0.4737; 0.3279 0.9985 0.7023; 0.5018 0.2504 0.7179; 0.3342 0.1651 0.9507; 0.4997 0.4196 0.9473; 0.3368 0.4980 0.2184; 0.4988 0.7533 0.1960; 0.3316 0.6711 0.4440; 0.5028 0.9161 0.4597; 0.3315 0.5029 0.6990; 0.4887 0.7534 0.7169; 0.3267 0.6658 0.9696; 0.4999 0.9214 0.9571; 0.6704 0.0017 0.2007; 0.8412 0.2643 0.2238; 0.6674 0.1655 0.4583; 0.8283 0.4135 0.5039; 0.6716 0.0058 0.7171; 0.8392 0.2667 0.7072; 0.6717 0.1711 0.9638; 0.8329 0.4106 0.9196; 0.6789 0.4923 0.2125; 0.8610 0.7357 0.1901; 0.6645 0.6700 0.4331; 0.8304 0.9127 0.4496; 0.6880 0.4773 0.7142; 0.8454 0.7539 0.7159; 0.6691 0.6624 0.9891; 0.8336 0.9124 0.9652"}}, "run_times": ["one route's r²SCAN+rVV10 relaxations and elastic bands in our DFT code, with starts and steps from PET-MAD (94 atoms): 675 s on 8 vCPUs (AMD EPYC 9755).", "a search for paths with PET-MAD, and its r²SCAN+rVV10 saddles in our DFT code, 2 runs (94 atoms): 2,575 to 4,601 s each on 16 vCPUs (AMD EPYC 9755, Intel Xeon 6975P-C).", "r²SCAN+rVV10 single points in our DFT code, with a search for lower electronic states and Bader charges (94 atoms): 634 s on 8 vCPUs (AMD EPYC 9755).", "the phases, bands and saddle relaxed again in r²SCAN, in our DFT code, with steps from PET-MAD (94 atoms): 814 s on 8 vCPUs (AMD EPYC 9755).", "r²SCAN single points in our DFT code, with a search for lower electronic states (94 atoms): 159 s on 8 vCPUs (AMD EPYC 9755).", "the phases, bands and saddle relaxed again in PBEsol, in our DFT code, with steps from PET-MAD (94 atoms): 595 s on 8 vCPUs (AMD EPYC 9755).", "PBEsol single points in our DFT code, with a search for lower electronic states (94 atoms): 114 s on 8 vCPUs (AMD EPYC 9755).", "the phases, bands and saddle relaxed again in LDA, in our DFT code, with steps from PET-MAD (94 atoms): 596 s on 8 vCPUs (AMD EPYC 9755).", "LDA single points in our DFT code, with a search for lower electronic states (94 atoms): 93 s on 8 vCPUs (AMD EPYC 9755).", "HSE06 single points in our DFT code, with a search for lower electronic states (94 atoms): 41 s on one H100.", "r²SCAN+rVV10 single points in our DFT code, with a search for lower electronic states and Berry phases (94 atoms): 267 s on 8 vCPUs (AMD EPYC 9755).", "r²SCAN single points in our DFT code, with a search for lower electronic states and Berry phases (94 atoms): 261 s on 8 vCPUs (AMD EPYC 9755).", "PBEsol single points in our DFT code, with a search for lower electronic states and Berry phases (94 atoms): 219 s on 8 vCPUs (AMD EPYC 9755).", "LDA single points in our DFT code, with a search for lower electronic states and Berry phases (94 atoms): 149 s on 8 vCPUs (AMD EPYC 9755)."]}